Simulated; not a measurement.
{"series": "ZnO with 16 X on cation sites, in a cell of 48 formula units, stress-free", "what_changes": "the element X", "about": "These values are gathered from the members' own records, and the series may have further members that aren't given here. A pair of members is compared in the methods that have both. The methods disagree on it if two put it in opposite orders, each by more than any stated margin, and it's otherwise too close to tell if one is within that margin. Signs are counted likewise. A percentage is null where the mean size is within the margin. Agreement between methods doesn't show that they're right.", "quantities": [{"quantity": "the rock salt phase's energy over the wurtzite phase's, in meV per formula unit", "methods_and_checks": ["DFT, from structures that the learned potential PET-MAD proposed. Each semilocal functional has its own relaxations, and any other method is a single point on those of r²SCAN+rVV10. Rock salt's cations are always quasi-random. The nearest checks against measurements follow, for r²SCAN+rVV10. The dopant's share past which rock salt is lower than wurtzite, against where it first appears in films: 33% off on 4 values (mark 25%). This missed our marks. It's 49% against 35 to 40% in AlScN, 37% against 58% in ZnMgO, and 19% against 30% in AlCrN."], "members": [{"member": "Mg", "r²SCAN+rVV10": 15.5, "r²SCAN": 65.0, "PBEsol": 72.9, "LDA": 50.8, "HSE06": 116.6}, {"member": "Be", "note": "No value, as the rock salt phase distorted past our own limit of 0.40 Å rms."}, {"member": "Ca", "r²SCAN+rVV10": 4.5, "r²SCAN": 54.0, "PBEsol": 64.1, "LDA": 38.5, "HSE06": 109.1}, {"member": "Sr", "note": "No value, as the rock salt phase distorted past our own limit of 0.40 Å rms."}, {"member": "Cd", "r²SCAN+rVV10": 85.9, "r²SCAN": 141.7, "PBEsol": 160.0, "LDA": 148.8, "HSE06": 212.5}, {"member": "Mn", "note": "Its own record lists a doubt. In the wurtzite phase the DFT code warned of lower_energy_magnetic_state. In r²SCAN+rVV10 the wurtzite phase has almost no gap, for which the run's four k-points are few. In r²SCAN+rVV10 the rock salt phase has almost no gap, for which the run's four k-points are few.", "r²SCAN+rVV10": 80.7, "r²SCAN": 132.9, "PBEsol": 160.3, "LDA": 150.8, "HSE06": 178.1}, {"member": "Co", "note": "Its own record lists a doubt. In r²SCAN+rVV10 the wurtzite phase has almost no gap, for which the run's four k-points are few. The search for electronic states lowered the rock salt phase by 0.04 eV a cell in r²SCAN+rVV10 and 0.04 eV a cell in r²SCAN. The lower energy is used, but the atoms weren't relaxed again in that state. In the rock salt phase the DFT code warned of lower_energy_magnetic_state.", "r²SCAN+rVV10": 99.5, "r²SCAN": 155.5, "PBEsol": 162.3, "LDA": 137.5, "HSE06": 200.4}], "agreement": {"margin": 2.0, "all methods": {"on_each_member's_sign": {"agree": 5, "disagree": 0}, "on_each_pair's_order": {"agree": 7, "disagree": 2, "too_close_to_tell": 1}}, "r²SCAN against r²SCAN+rVV10": {"on_each_member's_sign": {"agree": 5, "disagree": 0}, "on_each_pair's_order": {"agree": 10, "disagree": 0}, "mean_difference": 52.6, "mean_absolute_difference_as_percent_of_the_mean_size": 91.9, "mean_absolute_difference_in_changes_between_members_as_percent_of_their_mean_size": 7.4}, "PBEsol against r²SCAN+rVV10": {"on_each_member's_sign": {"agree": 5, "disagree": 0}, "on_each_pair's_order": {"agree": 8, "disagree": 0, "too_close_to_tell": 2}, "mean_difference": 66.7, "mean_absolute_difference_as_percent_of_the_mean_size": 116.6, "mean_absolute_difference_in_changes_between_members_as_percent_of_their_mean_size": 22.6}, "LDA against r²SCAN+rVV10": {"on_each_member's_sign": {"agree": 5, "disagree": 0}, "on_each_pair's_order": {"agree": 7, "disagree": 2, "too_close_to_tell": 1}, "mean_difference": 48.1, "mean_absolute_difference_as_percent_of_the_mean_size": 84.0, "mean_absolute_difference_in_changes_between_members_as_percent_of_their_mean_size": 38.3}, "HSE06 against r²SCAN+rVV10": {"on_each_member's_sign": {"agree": 5, "disagree": 0}, "on_each_pair's_order": {"agree": 9, "disagree": 1}, "mean_difference": 106.0, "mean_absolute_difference_as_percent_of_the_mean_size": 185.5, "mean_absolute_difference_in_changes_between_members_as_percent_of_their_mean_size": 23.8}}}, {"quantity": "the wurtzite phase's gap, in eV", "methods_and_checks": ["DFT, from structures that the learned potential PET-MAD proposed. Each semilocal functional has its own relaxations, and any other method is a single point on those of r²SCAN+rVV10. The gap counts a defect's level. The nearest checks against measurements follow. The HSE06 gap, against AlScN, AlBN, AlYN and ZnMgO films: 12% off on 13 values (mark 10%); the changes are 39% off; 7 of 8 go the right way. This missed our marks."], "members": [{"member": "Mg", "r²SCAN+rVV10": 2.03, "r²SCAN": 2.07, "PBEsol": 1.48, "LDA": 1.59, "HSE06": 3.34}, {"member": "Be", "r²SCAN+rVV10": 2.36, "r²SCAN": 2.4, "PBEsol": 1.82, "LDA": 1.95, "HSE06": 3.7}, {"member": "Ca", "r²SCAN+rVV10": 2.07, "r²SCAN": 2.11, "PBEsol": 1.62, "LDA": 1.71, "HSE06": 3.31}, {"member": "Sr", "note": "The wurtzite phase isn't kept in r²SCAN and PBEsol.", "r²SCAN+rVV10": 1.89, "LDA": 1.51, "HSE06": 3.1}, {"member": "Cd", "r²SCAN+rVV10": 0.64, "r²SCAN": 0.69, "PBEsol": 0.21, "LDA": 0.24, "HSE06": 1.85}, {"member": "Mn", "note": "Its own record lists a doubt. In the wurtzite phase the DFT code warned of lower_energy_magnetic_state. In r²SCAN+rVV10 the wurtzite phase has almost no gap, for which the run's four k-points are few.", "r²SCAN+rVV10": 0.01, "r²SCAN": 0.01, "PBEsol": 0.0, "LDA": 0.0, "HSE06": 1.07}, {"member": "Co", "note": "Its own record lists a doubt. In r²SCAN+rVV10 the wurtzite phase has almost no gap, for which the run's four k-points are few.", "r²SCAN+rVV10": 0.02, "r²SCAN": 0.07, "PBEsol": 0.0, "LDA": 0.0, "HSE06": 1.9}], "agreement": {"margin": 0.03, "all methods": {"on_each_member's_sign": {"agree": 5, "disagree": 0, "too_close_to_tell": 2}, "on_each_pair's_order": {"agree": 18, "disagree": 1, "too_close_to_tell": 2}}, "LDA against r²SCAN+rVV10": {"on_each_member's_sign": {"agree": 5, "disagree": 0, "too_close_to_tell": 2}, "on_each_pair's_order": {"agree": 20, "disagree": 0, "too_close_to_tell": 1}, "mean_difference": -0.289, "mean_absolute_difference_as_percent_of_the_mean_size": 22.4, "mean_absolute_difference_in_changes_between_members_as_percent_of_their_mean_size": 16.8}, "HSE06 against r²SCAN+rVV10": {"on_each_member's_sign": {"agree": 5, "disagree": 0, "too_close_to_tell": 2}, "on_each_pair's_order": {"agree": 18, "disagree": 1, "too_close_to_tell": 2}, "mean_difference": 1.32, "mean_absolute_difference_as_percent_of_the_mean_size": 102.5, "mean_absolute_difference_in_changes_between_members_as_percent_of_their_mean_size": 22.5}, "r²SCAN against r²SCAN+rVV10": {"on_each_member's_sign": {"agree": 4, "disagree": 0, "too_close_to_tell": 2}, "on_each_pair's_order": {"agree": 14, "disagree": 0, "too_close_to_tell": 1}, "mean_difference": 0.0367, "mean_absolute_difference_as_percent_of_the_mean_size": 3.1, "mean_absolute_difference_in_changes_between_members_as_percent_of_their_mean_size": 1.5}, "PBEsol against r²SCAN+rVV10": {"on_each_member's_sign": {"agree": 4, "disagree": 0, "too_close_to_tell": 2}, "on_each_pair's_order": {"agree": 14, "disagree": 0, "too_close_to_tell": 1}, "mean_difference": -0.333, "mean_absolute_difference_as_percent_of_the_mean_size": 28.1, "mean_absolute_difference_in_changes_between_members_as_percent_of_their_mean_size": 22.2}}}, {"quantity": "the barrier to uniform reversal by the layered hexagonal structure, in meV per formula unit", "methods_and_checks": ["DFT, from structures that the learned potential PET-MAD proposed. Each semilocal functional has its own relaxations, and any other method is a single point on those of r²SCAN+rVV10. A barrier is its top over the starting state, so it leaves out the larger climb from any lower structure on the way. Barriers have no measured values. The nearest checks against measurements follow, for r²SCAN+rVV10. The steepest slope of a uniform reversal's energy against its polarisation, in stress-free cells, against alloy films' coercive fields: 4.0 times as large on 9 values (mark 50%). This missed our marks. In clamped AlScN it's 6 times. Films switch by nuclei and moving walls. That slope's relative changes, against those of coercive fields: the changes are 39% off; 12 of 14 go the right way. This met our marks."], "members": [{"member": "Mg", "r²SCAN+rVV10": 51.2, "r²SCAN": 59.8, "PBEsol": 59.3, "LDA": 56.4, "HSE06": 70.0}, {"member": "Be", "r²SCAN+rVV10": 208.6, "r²SCAN": 205.0, "PBEsol": 207.3, "LDA": 222.8, "HSE06": 203.3}, {"member": "Ca", "r²SCAN+rVV10": 51.5, "r²SCAN": 60.3, "PBEsol": 59.2, "LDA": 54.5, "HSE06": 70.0}, {"member": "Sr", "note": "The wurtzite phase isn't kept in r²SCAN and PBEsol.", "r²SCAN+rVV10": 119.8, "LDA": 124.8, "HSE06": 127.7}, {"member": "Cd", "r²SCAN+rVV10": 85.3, "r²SCAN": 96.8, "PBEsol": 99.6, "LDA": 100.5, "HSE06": 113.9}, {"member": "Mn", "note": "Its own record lists a doubt. In the wurtzite phase the DFT code warned of lower_energy_magnetic_state. In r²SCAN+rVV10 the wurtzite phase has almost no gap, for which the run's four k-points are few. In images of the route by the layered hexagonal structure, the DFT code warned of lower_energy_magnetic_state. In r²SCAN+rVV10 the top of the route by the layered hexagonal structure has almost no gap, for which the run's four k-points are few.", "r²SCAN+rVV10": 72.3, "r²SCAN": 82.8, "PBEsol": 91.2, "LDA": 91.2, "HSE06": 91.7}, {"member": "Co", "note": "No value, for a reason that its own record gives."}], "agreement": {"margin": 2.0, "all methods": {"on_each_member's_sign": {"agree": 6, "disagree": 0}, "on_each_pair's_order": {"agree": 14, "disagree": 0, "too_close_to_tell": 1}}, "LDA against r²SCAN+rVV10": {"on_each_member's_sign": {"agree": 6, "disagree": 0}, "on_each_pair's_order": {"agree": 14, "disagree": 0, "too_close_to_tell": 1}, "mean_difference": 10.3, "mean_absolute_difference_as_percent_of_the_mean_size": 10.4, "mean_absolute_difference_in_changes_between_members_as_percent_of_their_mean_size": 11.9}, "HSE06 against r²SCAN+rVV10": {"on_each_member's_sign": {"agree": 6, "disagree": 0}, "on_each_pair's_order": {"agree": 14, "disagree": 0, "too_close_to_tell": 1}, "mean_difference": 14.7, "mean_absolute_difference_as_percent_of_the_mean_size": 16.7, "mean_absolute_difference_in_changes_between_members_as_percent_of_their_mean_size": 20.3}, "r²SCAN against r²SCAN+rVV10": {"on_each_member's_sign": {"agree": 5, "disagree": 0}, "on_each_pair's_order": {"agree": 9, "disagree": 0, "too_close_to_tell": 1}, "mean_difference": 7.16, "mean_absolute_difference_as_percent_of_the_mean_size": 9.2, "mean_absolute_difference_in_changes_between_members_as_percent_of_their_mean_size": 9.2}, "PBEsol against r²SCAN+rVV10": {"on_each_member's_sign": {"agree": 5, "disagree": 0}, "on_each_pair's_order": {"agree": 9, "disagree": 0, "too_close_to_tell": 1}, "mean_difference": 9.54, "mean_absolute_difference_as_percent_of_the_mean_size": 10.7, "mean_absolute_difference_in_changes_between_members_as_percent_of_their_mean_size": 13.5}}}, {"quantity": "the barrier on the lowest free path found, in meV per formula unit", "methods_and_checks": ["DFT, from structures that the learned potential PET-MAD proposed. Each semilocal functional has its own relaxations, and any other method is a single point on those of r²SCAN+rVV10. A barrier is its top over the starting state, so it leaves out the larger climb from any lower structure on the way. On a free path the rows of atoms needn't reverse in step, so its barrier depends on the cell's size. The main method is r²SCAN+rVV10. The other methods have only the saddle that is highest in the main one. Barriers have no measured values. The nearest checks against measurements follow, for r²SCAN+rVV10. The steepest slope of a uniform reversal's energy against its polarisation, in stress-free cells, against alloy films' coercive fields: 4.0 times as large on 9 values (mark 50%). This missed our marks. In clamped AlScN it's 6 times. Films switch by nuclei and moving walls. That slope's relative changes, against those of coercive fields: the changes are 39% off; 12 of 14 go the right way. This met our marks."]}, {"quantity": "the polarisation that reverses by the layered hexagonal structure, in μC/cm²", "methods_and_checks": ["DFT, from structures that the learned potential PET-MAD proposed. Each semilocal functional has its own relaxations, and any other method is a single point on those of r²SCAN+rVV10. The nearest checks against measurements follow, for r²SCAN+rVV10. The polarisation, against the remanent one of AlScN, AlBN, AlYN, AlGdN, GaScN and ZnMgO films: 7% off on 15 values (mark 10%); the changes are 37% off; 6 of 6 go the right way. This met our marks."], "members": [{"member": "Mg", "r²SCAN+rVV10": 82.5, "r²SCAN": 82.2, "PBEsol": 82.6, "LDA": 84.9}, {"member": "Be", "r²SCAN+rVV10": 95.7, "r²SCAN": 95.1, "PBEsol": 95.9, "LDA": 98.9}, {"member": "Ca", "r²SCAN+rVV10": 63.9, "r²SCAN": 64.9, "PBEsol": 66.8, "LDA": 67.5}, {"member": "Sr", "note": "The wurtzite phase isn't kept in r²SCAN and PBEsol.", "r²SCAN+rVV10": 67.8, "LDA": 70.2}, {"member": "Cd", "r²SCAN+rVV10": 77.5, "r²SCAN": 77.0, "PBEsol": 78.2, "LDA": 80.7}, {"member": "Mn", "note": "No value, for a reason that its own record gives."}, {"member": "Co", "note": "No value, for a reason that its own record gives."}], "agreement": {"margin": 0.3, "all methods": {"on_each_member's_sign": {"agree": 5, "disagree": 0}, "on_each_pair's_order": {"agree": 10, "disagree": 0}}, "LDA against r²SCAN+rVV10": {"on_each_member's_sign": {"agree": 5, "disagree": 0}, "on_each_pair's_order": {"agree": 10, "disagree": 0}, "mean_difference": 2.96, "mean_absolute_difference_as_percent_of_the_mean_size": 3.8, "mean_absolute_difference_in_changes_between_members_as_percent_of_their_mean_size": 4.1}, "r²SCAN against r²SCAN+rVV10": {"on_each_member's_sign": {"agree": 4, "disagree": 0}, "on_each_pair's_order": {"agree": 6, "disagree": 0}, "mean_difference": -0.1, "mean_absolute_difference_as_percent_of_the_mean_size": 0.8, "mean_absolute_difference_in_changes_between_members_as_percent_of_their_mean_size": 5.0}, "PBEsol against r²SCAN+rVV10": {"on_each_member's_sign": {"agree": 4, "disagree": 0}, "on_each_pair's_order": {"agree": 6, "disagree": 0}, "mean_difference": 0.975, "mean_absolute_difference_as_percent_of_the_mean_size": 1.2, "mean_absolute_difference_in_changes_between_members_as_percent_of_their_mean_size": 8.9}}}]}